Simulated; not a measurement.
{"title": "Co dissolved in Mo₃Al", "series": ["Co in intermetallic compounds, on a host atom's site", "Guests in Mo₃Al, on the Al site", "Guests in Mo₃Al, on the Mo site"], "method": "Plane-wave PAW DFT in our DFT code, in a neutral periodic cell of the ideal crystal, of fixed size, at 0 K, with no zero-point energy or spin–orbit coupling. The learned potential PET-MAD-S 1.6 proposed starting structures, and gives none of the values. r²SCAN relaxed them with quicker settings: a 2×2×2 k-mesh, a smearing of 0.2 eV, coarser grids, larger cores for a host's late metals, and plane waves that fade out around 390 eV. r²SCAN's energies are single points at those structures, on a 5×5×5 mesh (interpolated from a coarser one) with that cutoff at 510 eV and a search for lower electronic and magnetic states, and are extrapolated from a smearing of 0.1 eV to none. PBEsol, RPBE and optB86b-vdW gave single points on the coarse mesh, with spin only where r²SCAN has moments and with those structures stretched to each one's own lattice, and take r²SCAN's correction for the mesh.", "definitions": "A solution energy is that of putting one guest atom in the crystal, and is positive where that costs energy. The guest comes from hexagonal close-packed Co, whose atoms' moments, in μB, are 1.8 in r²SCAN, 1.6 in PBEsol, 1.6 in RPBE and 1.6 in optB86b-vdW. A removed host atom goes to a reservoir at either of two limits. Each is where the host meets that pure element (body-centred cubic Mo; face-centred cubic Al) or, if that comes first, where the other element's vacancies cost nothing. Each method has its own limits, which are named as in r²SCAN. These are outer bounds, which ignore antisites, the host's other compounds and any that the guest would form. A relaxation volume is by how much the defect would swell a free crystal, from the cell's pressure. The strain energy is roughly what that swelling would take off the solution energy, and hasn't been taken off. A route's highest saddle includes the making of any vacancy, and so is its activation energy in equilibrium, along its easiest direction. Routes and sites that aren't listed aren't compared, and may be lower.", "known_errors": "These solution energies haven't been checked against measurements. In compounds, activation energies were on average 51% off the measured ones, and 9 of 10 were too high. That misses our mark for the values. In tests, a final mesh 1.6 times as dense moved 9 solution energies by 0.03 eV on average (0.9% of their size, and 0.06 eV at most). Cells of twice the size moved 15 solution energies by 0.05 eV on average (1.4% of their size, and 0.19 eV at most). VASP in our DFT code's place moved 9 solution energies by 0.01 eV on average (0.3% of their size, and 0.03 eV at most).", "doubts": ["Some of these results are doubtful; see the notes after them."], "host": {"name": "Mo₃Al", "structure": "Cr₃Si type (A15)", "space_group": "Pm-3n (223)", "r²SCAN lattice constants, Å": [4.947, 4.947, 4.947], "r²SCAN bulk modulus, GPa": 235, "supercell": "128 sites, at least 13.99 Å from their images", "formation energy, eV per atom": {"r²SCAN": -0.26, "PBEsol": -0.24, "RPBE": -0.23, "optB86b-vdW": -0.23}, "r²SCAN mean Bader charges, e": {"Mo": -0.39, "Al": 1.17}, "r²SCAN chemical potentials, in eV from the pure elements'": {"Mo-rich": {"Mo": 0.0, "Al": -1.03}, "Al-rich": {"Mo": -0.34, "Al": 0.0}}}, "sites": {"on the Mo site": {"solution energy, eV": {"against pure Mo": {"r²SCAN": 1.24, "PBEsol": 1.05, "RPBE": 1.0, "optB86b-vdW": 1.01}, "Mo-rich": {"r²SCAN": 1.24, "PBEsol": 1.05, "RPBE": 1.0, "optB86b-vdW": 1.01}, "Al-rich": {"r²SCAN": 0.9, "PBEsol": 0.73, "RPBE": 0.69, "optB86b-vdW": 0.71}}, "agreement": "r²SCAN, PBEsol, RPBE and optB86b-vdW put its value against pure Mo from 1.00 to 1.24 eV, a spread of 19% of r²SCAN's value.", "in r²SCAN": {"guest's nearest atoms' distances, Å": {"Mo": [2.48, 2.48, 3.03, 3.03, 3.03, 3.03, 3.03, 3.03, 3.03, 3.03], "Al": [2.71, 2.71, 2.71, 2.71]}, "guest's Bader charge, e": -0.5, "guest's Bader volume, Å³": 14.3, "guest's moment, μB": 1.5, "relaxation volume, Å³": -3.3, "guest's moment in the other methods, μB": {"PBEsol": 0.0, "RPBE": 0.51, "optB86b-vdW": 0.0}, "those distances in the perfect crystal, Å": {"Mo": [2.47, 2.47, 3.03, 3.03, 3.03, 3.03, 3.03, 3.03, 3.03, 3.03], "Al": [2.77, 2.77, 2.77, 2.77]}, "guest's distance from the site, Å": 0.0, "largest move of a host atom, Å": 0.06, "strain energy of the fixed cell, eV": 0.0, "atoms around the guest (x y z from it, Å)": "Mo -2.48 0.00 0.00; Mo 2.48 0.00 0.00; Al -1.21 0.00 -2.42; Al 1.21 2.42 0.00; Al 1.21 -2.43 0.00; Al -1.21 0.00 2.43; Mo -1.25 2.47 1.23; Mo 1.25 -1.23 -2.47; Mo 1.25 1.23 -2.47; Mo -1.25 2.47 -1.23; Mo -1.25 -2.47 1.23; Mo 1.25 -1.23 2.47; Mo 1.25 1.23 2.47; Mo -1.25 -2.47 -1.23"}}, "on the Al site": {"solution energy, eV": {"against pure Al": {"r²SCAN": 1.62, "PBEsol": 1.45, "RPBE": 1.42, "optB86b-vdW": 1.43}, "Mo-rich": {"r²SCAN": 0.59, "PBEsol": 0.5, "RPBE": 0.5, "optB86b-vdW": 0.52}, "Al-rich": {"r²SCAN": 1.62, "PBEsol": 1.45, "RPBE": 1.42, "optB86b-vdW": 1.43}}, "agreement": "r²SCAN, PBEsol, RPBE and optB86b-vdW put its value against pure Al from 1.42 to 1.62 eV, a spread of 12% of r²SCAN's value.", "in r²SCAN": {"guest's nearest atoms' distances, Å": {"Mo": [2.73, 2.73, 2.73, 2.73, 2.73, 2.73, 2.75, 2.75, 2.75, 2.75, 2.75, 2.75]}, "guest's Bader charge, e": -0.37, "guest's Bader volume, Å³": 12.7, "guest's moment, μB": 1.76, "relaxation volume, Å³": -1.9, "those distances in the perfect crystal, Å": {"Mo": [2.77, 2.77, 2.77, 2.77, 2.77, 2.77, 2.77, 2.77, 2.77, 2.77, 2.77, 2.77]}, "guest's distance from the site, Å": 0.0, "largest move of a host atom, Å": 0.03, "strain energy of the fixed cell, eV": 0.0, "atoms around the guest (x y z from it, Å)": "Mo 0.00 2.44 -1.23; Mo 1.23 0.00 -2.44; Mo -2.44 1.23 0.00; Mo 2.44 -1.23 0.00; Mo 0.00 -2.44 1.23; Mo -1.23 0.00 2.44; Mo 2.45 1.24 0.01; Mo 1.24 0.01 2.45; Mo -1.24 -0.01 -2.45; Mo 0.01 2.45 1.24; Mo -2.45 -1.24 -0.01; Mo -0.01 -2.45 -1.24"}}}, "compared": {"Mo-rich": {"lowest of these sites": {"r²SCAN": "Al site", "PBEsol": "Al site", "RPBE": "Al site", "optB86b-vdW": "Al site"}, "each route's highest saddle over the guest on its lowest site, eV": {"by Mo vacancies": {"r²SCAN": 6.67, "PBEsol": 6.42, "RPBE": 5.91, "optB86b-vdW": 6.11}}}, "Al-rich": {"lowest of these sites": {"r²SCAN": "Mo site", "PBEsol": "Mo site", "RPBE": "Mo site", "optB86b-vdW": "Mo site"}, "each route's highest saddle over the guest on its lowest site, eV": {"by Mo vacancies": {"r²SCAN": 5.68, "PBEsol": 5.55, "RPBE": 5.1, "optB86b-vdW": 5.32}}}}, "notes_on_the_results": {"doubts": ["The route by Mo vacancies has doubts, which its own record lists."]}, "run_times": ["r²SCAN relaxation of the perfect supercell, in our DFT code (128 atoms): 73 s on 16 vCPUs (AMD EPYC).", "r²SCAN single points at the full cutoff, on the fine mesh with a search for lower electronic states, and on the coarse mesh, in our DFT code, 3 runs (128 atoms): 36 to 94 s each on one H100.", "single points in PBEsol, RPBE, optB86b-vdW, in our DFT code, 3 runs (128 atoms): 13 to 43 s each on one H100.", "relaxations of a reference crystal or molecule in each functional, in our DFT code, 8 runs (1 to 8 atoms): 6 to 29 s each on 8 vCPUs (AMD EPYC, Intel Xeon).", "a search for single sites' forms with the learned potential PET-MAD-S 1.6, which only proposes structures, 2 runs (128 atoms): 106 to 111 s each on 4 vCPUs (AMD EPYC).", "r²SCAN relaxations of one site, in our DFT code, 2 runs (128 atoms): 558 to 816 s each on 8 vCPUs (AMD EPYC 9755)."]}